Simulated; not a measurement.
{"formula": "Cu2MgSnS4", "space_group": "I-42m", "property": "point defect", "of": {"defect": "Li on Mg's site"}, "method": {"name": "HSE06 supercell at one k-point, with the atoms held where r²SCAN left them after a search in PBEsol, and corrected for its size", "program": "VASP 6.6.1, with our DFT code for the band gap and the permittivities, and pydefect 0.10.1 for the correction"}, "notes": ["Charges from +1 to −1 were calculated, in a supercell of 48 atoms whose images lie 10.3 Å apart. There, at one mean-value k-point, away from Γ, VASP relaxed eight defect structures with PBEsol, and then, with r²SCAN, the best at each charge that the defect held. A relaxation stops, often at its first step in the second functional, once it is predicted to gain under 4 meV more in the first or 8 meV in the second, and that gain is counted. One that runs out of steps may have up to 50 meV left. The size correction (after Kumagai and Oba) uses a static permittivity of 9.9 to 10.2 by axis.", "Only the nearest neighbours are listed, so longer bonds may be left out.", "The remaining notes are on the crystal's structure and ground state.", "r²SCAN puts Cu's and Ag's filled d levels too high, so such a compound's gap is typically 0.6 to 1.1 eV too narrow, and can close."], "caution": "Some of these results are doubtful; see the notes after them.", "values": {"host_band_gap_eV": 1.48, "stable_charges": [0, -1], "transition_levels": [{"charges": "0/-1", "above_valence_band_eV": null, "below_conduction_band_eV": null}]}, "structure": {"cell": {"a": 5.523, "c": 10.813}, "sites": [["Cu", "4d", 0, 0.5, 0.25], ["Mg", "2a", 0, 0, 0], ["Sn", "2b", 0, 0, 0.5], ["S", "8i", 0.2484, 0.2484, 0.3641]], "relaxed_in": "r²SCAN", "starting_structure": "a calculated one, made by putting other elements into a structure from the Materials Project or the Crystallography Open Database and relaxing it with the learned potential PET-OMat"}, "ground_state": {"method": "r²SCAN", "program": "our DFT code", "energy_above_hull_meV_per_atom": 19, "magnetic_order": "none"}, "notes_on_the_results": {"notes": ["VASP then ran HSE06 on two of the defect's structures and on the perfect cell, with the atoms held. Those are the states that were stable in r²SCAN or might become so, and the hybrid hasn't tested any other charge. The valence-band top is the perfect cell's highest level, moved by r²SCAN's step from its k-point to the true top, and the gap of 1.5 eV is HSE06's by our DFT code. These values leave out spin–orbit coupling, which narrows the ground state's gap by 0.03 eV.", "A carrier is widely spread in the hybrid. In so small a cell its exchange with itself and the size correction then make its level too deep, so that isn't settled. In our tests such acceptors came out 0.15 to 0.35 eV deeper than measured.", "As the Fermi level rises through the gap, the defect's charge goes from 0 to −1. (0/−1) isn't settled, and came out 0.29 eV above the valence-band top and 1.19 eV below the conduction-band bottom. No positive state was found to be stable in the gap.", "Counting from the valence-band top, the study from r²SCAN's energies, in the same gap, has (0/−1) shallow, about 0.11 eV from the valence-band top by a hydrogen-like model.", "At a charge of −1, it has 4 S at 2.42 Å, where Mg had 4 S at 2.45 Å. At a charge of 0, with one unpaired electron, it has 4 S at 2.42 Å, where Mg had 4 S at 2.45 Å.", "At a charge of 0 a carrier has a wide orbital, which in so small a cell gains up to 0.13 eV too much by exchange with itself, so it may be bound that much less."], "on_the_method": {"known_error": "Only two deep acceptors' levels were checked, which were 0.06 and 0.13 eV deeper than measured."}}, "run_times": {"this_property": ["Our DFT code, HSE06 single point with band energies (8 atoms, 5×5×5 k-mesh, bands at 1 k-point): 47 s on 16 vCPUs (AMD EPYC).", "Our DFT code, r²SCAN single point with band energies (8 atoms, 147 k-points, bands at 4 k-points): 9 s on 4 vCPUs (AMD EPYC).", "Our DFT code, r²SCAN DFPT Γ-point phonons, permittivity and Born charges with their ground state (8 atoms, 245 k-points, 980-point k-mesh for the density and further k-points of its own for the field's response): 80 s on 16 vCPUs (AMD EPYC).", "pydefect, finite-size charge corrections, 8 runs: 1 to 2 s each on 4 vCPUs (Intel Xeon), summing to 12 s.", "Its runs, timed or not, include those on the perfect crystal, and the semilocal search for the defect's structures."]}}